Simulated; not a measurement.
{"step": "SiH3CH3* → SiH2CH3* + H*", "covered_by": "W*, 23 in the cell, or 18.5 a nm²", "face": "tetragonal WSi₂(112)", "about": "Part of a network of reactions for the thermal atomic layer deposition of WSi2 on itself. The slab was cut from the crystal at rev-vdW-DF2's lattice (a = 3.226, c = 7.858 Å), and is 8.4 Å thick, with its lowest 57% of atoms held and Si outermost. In rev-vdW-DF2 it had the lowest surface energy of 19 endings of 9 low-index faces that aren't polar, each in its smallest cell, at chemical potentials midway between those of the film's equilibria with its two neighbouring solids. In rev-vdW-DF2's tests of this slab with Cl, CO and an adatom, a finer k-mesh than the energies' moved an energy of adsorption by up to 0.005 eV (0.3%), a wider cell (where the site was the same) by 0.04 eV (2.4%), and more held layers by 0.09 eV (5.5%), where the percentages are of those energies' mean size. Its outer atoms shift off their symmetric places, in patterns that lie within 0.02 eV a cell of one another. The film is taken to be this form of the crystal, though it may grow in another, or be amorphous.", "method": "Plane-wave PAW DFT in our DFT code. rev-vdW-DF2 made the structures and vibrations, from starts that learned potentials proposed, and r²SCAN+rVV10, optB88-vdW and RPBE are single points on those structures. optB88-vdW is close kin to rev-vdW-DF2, so their agreement shows little. RPBE has no dispersion, so it binds large fragments too weakly, to the slab and to each other. A star marks what is adsorbed. Energies are electronic, with no zero-point energy unless they say so. PET-MAD ran with D3 dispersion. The slab is W24Si60, with its lowest 48 atoms held, in a cell of 1.24 nm² by 27.5 Å, with a dipole correction. Its k-mesh is 2×2 shifted for structures and 3×3 for energies, which are extrapolated from a Gaussian smearing of 0.2 eV. Each energy had a search for lower electronic states. rev-vdW-DF2's also tested for a magnet, and the other methods have spin only where it found one. In a bond or a structure the slab's atoms are marked (s) and the layer's (l), and z is from the slab's highest atom under the layer alone. Atoms count as bonded within 1.22 times the sum of their covalent radii plus 0.1 Å, and hollows of different stacking aren't told apart. Wavenumbers are with the slab held still, so by the reduced mass the stretch of a bond to one of its atoms is too low, by up to about half where that atom is much the lighter. The layer is held still too, so the stretch of a heavy atom's bond to one of its light atoms can be several times too low. The layer serves as the surface. Its atoms stay near their places in the lowest arrangement found in which all touch the slab, and none of the slab's moves by over about 1.8 Å. Each energy is taken against that layer alone. Whatever the equation names is added to the whole layer. Whether such a layer would form, or last at a process's temperature, isn't tested here. Each reactant and product is at its lowest found, in a cell of its own with the whole layer.", "the_layer_alone_in_rev-vdW-DF2": {"copies_by_their_bonds": {"W to 1 Si": 8, "W to 5 Si and 2 W": 5, "W to 2 Si": 4, "W to 3 Si and 1 W": 3, "W to 2 Si and 1 W": 2, "W to 5 Si and 1 W": 1}, "contacts_of_bonding_length_between_copies": {"W–W": 73}}, "search": "The learned potential PET-MAD began 18 scans and 40 guesses with the bonds half made, and refined the lowest. Another search began from a low pose of SiH3CH3* that DFT had relaxed, and DFT also tried pulling that apart. DFT tried only the lowest few paths, and a lower one may exist. Moves between sites are taken to be faster than the step.", "known_errors": ["Against 15 barriers of small molecules on Ru, Rh, Ir and NiAl, derived from measurements (three are those of functionals that match molecular beams, one of them RPBE), the mean absolute error was 0.41 eV (46% of the mean size) in rev-vdW-DF2, 0.50 (55%) in r²SCAN+rVV10, 0.35 (39%) in optB88-vdW and 0.16 (18%) in RPBE. On average rev-vdW-DF2 put the 7 from the gas 0.56 eV (77%) too low, the 5 splittings on the surface 0.29 eV (31%) too low and the 3 recombinations 0.28 eV (22%) too high. In rev-vdW-DF2, 29 differences between them of over 0.2 eV (0.87 on average) were 58% off, and 86% had the right sign. So rev-vdW-DF2 missed our pass mark (0.2 eV and 25%, with differences under 50% off and 85% right in sign). RPBE met it. Trends between faces are barely tested. No measured case had a halogen, a precursor or a large ligand, or was on Mo or a silicide.", "That check is of clean faces. Among spectators only two values were checked, water's binding among O on Ru and CO's barrier to burning among O on Rh (with 0.44 of a layer, against the measured 0.5), and the mean absolute error was 0.18 eV (20% of the mean size) in rev-vdW-DF2, 0.33 (37%) in r²SCAN+rVV10, 0.18 (21%) in optB88-vdW and 0.27 (30%) in RPBE. These are too few for a pass.", "A lower arrangement may exist. A fragment that is no step's reactant has seldom had such a start.", "Of 161 random states and tops on covered faces, a search twice as long from another seed found one lower by over 0.1 eV for 29 (18%), by 1.12 eV at most, and only a higher one for 25. It found one for 1 of the 2 that had none.", "In 14 random cases with no spin in the narrower cells, VASP's r²SCAN+rVV10 gave the saddles' heights over their two ends within 0.008 eV of this program's on average (1.0% of their mean size), and 0.04 eV at worst."], "outcome": "On the lowest proposed path DFT found no saddle, and its start relaxed straight to the products. The top is no stationary point: DFT relaxed it with its reacting coordinates held where PET-MAD's path was highest, and with springs on any other bond within the adsorbate that was about to part.", "top_above_the_reactants_eV": {"covered": {"rev-vdW-DF2": 0.54, "r²SCAN+rVV10": 0.54, "optB88-vdW": 0.55, "RPBE": 0.58, "range": "0.04 eV, 7% of their mean size (0.01 eV without RPBE)"}, "clean": {"rev-vdW-DF2": 0.33, "r²SCAN+rVV10": 0.34, "optB88-vdW": 0.42, "RPBE": 0.47}}, "top_above_the_free_molecule_eV": {"covered": {"rev-vdW-DF2": -2.29, "r²SCAN+rVV10": -2.63, "optB88-vdW": -2.22, "RPBE": -1.69, "range": "0.94 eV, 43% of their mean size (0.41 eV without RPBE)", "signs": "agree"}, "clean": {"rev-vdW-DF2": 0.01, "r²SCAN+rVV10": 0.02, "optB88-vdW": 0.04, "RPBE": 0.62}}, "top_above_the_products_eV": {"covered": {"rev-vdW-DF2": 1.73, "r²SCAN+rVV10": 1.93, "optB88-vdW": 1.63, "RPBE": 1.66, "range": "0.30 eV, 17% of their mean size (0.30 eV without RPBE)"}}, "reaction_energy_eV": {"covered": {"rev-vdW-DF2": -1.19, "r²SCAN+rVV10": -1.39, "optB88-vdW": -1.08, "RPBE": -1.08, "range": "0.31 eV, 26% of their mean size (0.31 eV without RPBE)", "signs": "agree"}}, "rates": {"about": "By transition-state theory, at kT/h over the highest in free energy of the top and the two sides, with no tunnelling, diffusion or count of equivalent paths. Where two fragments meet, a constant is per site, and is to be multiplied by both coverages. The adsorbate's atoms vibrate harmonically on a rigid slab, with imaginary modes and those under 50 cm⁻¹ raised to that, which understates the entropy of what is loosely bound. They leave out the layer's own vibrations and the entropy of its arrangements.", "°C": [200, 300, 400], "forward": {"rev-vdW-DF2_zero_point_change_to_the_top_eV": -0.04, "rev-vdW-DF2_prefactor_over_the_top_at_300_°C_per_s": "3.0e+12", "log10_rate_constant_per_s": {"rev-vdW-DF2": [7.1, 8.1, 8.7], "r²SCAN+rVV10": [7.1, 8.1, 8.7], "optB88-vdW": [7.0, 8.0, 8.7], "RPBE": [6.7, 7.7, 8.5], "range": [0.4, 0.4, 0.2], "range_without_RPBE": [0.1, 0.1, 0.0]}}, "backward": {"rev-vdW-DF2_zero_point_change_to_the_top_eV": 0.01, "rev-vdW-DF2_prefactor_over_the_top_at_300_°C_per_s": "6.7e+12", "log10_rate_constant_per_s": {"rev-vdW-DF2": [-5.7, -2.5, -0.2], "r²SCAN+rVV10": [-7.9, -4.3, -1.7], "optB88-vdW": [-4.7, -1.6, 0.5], "RPBE": [-5.0, -1.8, 0.3], "range": [3.2, 2.7, 2.2], "range_without_RPBE": [3.2, 2.7, 2.2]}}, "from_the_gas": {"about": "Of an ideal gas that is trapped at every collision, and then either leaves or takes this step, on 15 sites a nm².", "collisions_per_site_and_s_at_10_Pa": [12000.0, 11000.0, 10000.0], "log10_chance_per_collision": {"rev-vdW-DF2": [0.0, 0.0, 0.0], "r²SCAN+rVV10": [0.0, 0.0, 0.0], "optB88-vdW": [0.0, 0.0, 0.0], "RPBE": [0.0, 0.0, 0.0], "range": [0.0, 0.0, 0.0], "range_without_RPBE": [0.0, 0.0, 0.0]}}}, "in_rev-vdW-DF2": {"apart": {"SiH3CH3*": "Si to 2 W; H to 1 W (×2)", "SiH2CH3*": "Si to 4 W; H to 1 W (×2)", "H*": "H to 2 W"}, "along_the_path": {"top": {"eV_against_the_top_on_the_structures_mesh": 0.0, "parting_Si5–H8_Å": 1.77, "bonded": "Si to 2 W; H to 1 W (×2)"}, "after": {"eV_against_the_top_on_the_structures_mesh": -0.34, "parting_Si5–H8_Å": 2.56, "bonded": "Si to 2 W; H to 1 W; H to 2 W"}}, "at_the_top": {"bonds_to_the_slab_Å": {"Si5–W(l)": [2.57, 2.6], "H7–W(l)": [1.84], "H8–W(l)": [1.83]}, "own_bonds_Å": {"C1–H2": 1.1, "C1–H3": 1.1, "C1–H4": 1.1, "C1–Si5": 1.88, "Si5–H6": 1.5, "Si5–H7": 1.77, "Si5–H8": 1.77}, "bader_charge_e": -0.5, "bader_charges_e": {"C1": -0.71, "H2": 0.02, "H3": 0.01, "H4": 0.02, "Si5": 1.84, "H6": -0.65, "H7": -0.52, "H8": -0.51}, "work_function_eV": {"the_layer_alone": 4.53, "with_it": 4.37}, "wavenumbers_cm-1": "58i 73 110 158 178 283 289 472 628 686 711 753 839 858 1007 1225 1395 1403 1545 1574 2107 2934 3016 3019", "structure_Å": "C1 0.00 0.00 5.61; H2 -0.33 0.68 6.41; H3 -0.89 -0.38 5.08; H4 0.52 -0.85 6.08; Si5 1.14 0.91 4.43; H6 2.27 1.51 5.21; H7 0.16 2.37 4.28; H8 2.19 -0.37 3.81; W(l) 1.61 -0.12 2.09; W(l) 0.40 2.38 2.46"}}, "notes": ["SiH3CH3* is bound differently on the clean face (no bond to the slab), so the two faces' values are of unlike states.", "The two faces' tops are bound in unlike ways, so their difference includes a change of path."], "doubts": ["Some of these results are doubtful; see the notes after them."], "notes_on_the_results": {"doubts": ["In rev-vdW-DF2 3 of 5 starts of SiH3CH3* didn't stay as they were. The lowest of those became SiH2CH3* + H*, 0.19 eV above the given state, which may be short-lived.", "On PET-MAD 30 of 40 starts of SiH3CH3* broke up, so it may split as it lands. Its state is only the lowest that stayed whole.", "In rev-vdW-DF2 1 of 5 starts of SiH2CH3* didn't stay as they were. The lowest of those became SiCH3* + 2 H*, 0.48 eV below the given state, which may be short-lived.", "The layer itself may not last. In rev-vdW-DF2 a structure of it in which a copy rose out of contact with the slab lay 0.14 eV lower, and was set aside.", "Another path has a saddle in rev-vdW-DF2, at +0.07 eV from this top."]}, "run_times": ["a search for a fragment's layers with the learned potential PET-MAD (112 atoms): 5,081 s on 16 vCPUs (AMD EPYC).", "anneals by molecular dynamics, and relaxations with a learned potential, and not DFT (107 atoms): 39 s on one shared H100.", "relaxations with a learned potential, and not DFT (107 atoms): 2 s on one shared H100.", "rev-vdW-DF2 relaxation of a slab in our DFT code, 4 runs (107 atoms): 163 to 256 s each on 16 vCPUs (AMD EPYC).", "rev-vdW-DF2 single point on a slab in our DFT code, with a search for lower electronic states, 4 runs (107 to 115 atoms): 27 to 615 s each on 16 vCPUs (AMD EPYC, Intel Xeon).", "a search for a fragment's poses with the learned potential PET-MAD (115 atoms): 857 s on 16 vCPUs (Intel Xeon).", "a search for a step's saddles with the learned potential PET-MAD, 2 runs (115 atoms): 1,149 to 1,345 s each on 16 vCPUs (AMD EPYC, Intel Xeon).", "rev-vdW-DF2 search for a saddle and its ends in our DFT code, with the learned potential PET-MAD choosing the steps, 3 runs (115 atoms): 3,854 to 5,191 s each on 16 vCPUs (Intel Xeon).", "r²SCAN+rVV10 single point on a slab in our DFT code, with a search for lower electronic states, 2 runs (107 to 115 atoms): 272 to 396 s each on 16 vCPUs (Intel Xeon).", "optB88-vdW single point on a slab in our DFT code, with a search for lower electronic states, 2 runs (107 to 115 atoms): 53 to 111 s each on 16 vCPUs (AMD EPYC, Intel Xeon).", "RPBE single point on a slab in our DFT code, with a search for lower electronic states, 2 runs (107 to 115 atoms): 47 to 77 s each on 16 vCPUs (AMD EPYC, Intel Xeon).", "rev-vdW-DF2 force constants of an adsorbate by finite differences in our DFT code, 2 runs (115 atoms): 495 to 614 s each on 16 vCPUs (Intel Xeon)."]}